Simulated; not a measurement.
{"formula": "KAuTe", "space_group": "P6_3/mmc", "property": "Seebeck coefficient against doping and temperature", "of": {"carriers": "holes"}, "method": {"name": "Boltzmann equation at a constant relaxation time, on HSE06's bands with spin–orbit coupling, as our own script fitted them to its levels and r²SCAN's", "program": "The DFT code and BoltzTraP2 26.3.1", "known_error": "In our tests on five undoped semimetals at 300 K, it had the wrong sign in two, and missed the measured coefficients by 8 to 79 μV/K, while it gave another, Fe₂VAl, a false gap of about 1 eV. In later tests with the DFT code on ScAs and WSi₂, whose bands overlap by over 1 eV, it had the right signs, and missed their small coefficients by up to 7 μV/K. In our tests on 16 doped crystals with gaps under 1 eV in r²SCAN, it missed 66 measured coefficients by 20 μV/K in the median, and nine in ten by under 70."}, "notes": ["BoltzTraP2 interpolated the bands from 141 k-points that symmetry leaves distinct, and misses further points near the edges by about 12 meV.", "The undoped values hang on the gap, and the coefficient above all on the assumption that electrons and holes have the same relaxation time.", "Each mass is that of one parabolic band with as many holes and the same conductivity or Seebeck coefficient. Those are of the holes alone, and count the undoped crystal's own among them.", "While one sign of carrier conducts, the coefficient depends on how the relaxation time changes with energy, and not on its length. The second set of values has scattering in proportion to the density of states, which in doped crystals missed measurements by more, nearly always falling short, and sometimes had the wrong sign.", "The highest power factor is sought among the dopings of 10¹⁷ to 10²¹ per cm³ that give the coefficient the carriers' own sign, and leave the Fermi level within 0.5 eV of the gap.", "Doping only moves the Fermi level in the static crystal's bands, which is crude at 10²¹ per cm³. Phonon drag and polarons are left out, and whether the crystal can be so doped or so heated isn't calculated."], "caution": "Some of these results are doubtful; see the notes after them.", "structure": {"cell": {"a": 4.696, "c": 9.538}, "sites": [["K", "2a", 0, 0, 0], ["Au", "2c", "1/3", "2/3", 0.25], ["Te", "2d", "1/3", "2/3", 0.75]], "relaxed_in": "r²SCAN+rVV10", "starting_structure": "a measured one from the Crystallography Open Database"}, "values": {"seebeck_coefficient_microvolt_per_K": null}, "ground_state": {"method": "r²SCAN+rVV10", "program": "dft", "energy_above_hull_meV_per_atom": 0, "magnetic_order": "none"}, "notes_on_the_results": {"notes": ["The fit to HSE06's levels misses by more than our check allows. The interpolation misses further points near the edges by about 12 meV, which is more than our check allows. So the figures are only a guide, and aren't counted as this crystal's values.", "The bands are r²SCAN's, corrected by a fit to HSE06's own levels at 65 k-points. Near the edges the fit misses a point that is left out of it by about 47 meV, on average.", "The bands have a gap of 0.05 eV, against an overlap of 0.06 eV in r²SCAN with spin–orbit coupling. A narrow gap or an overlap can change much with the method, and these results with it.", "Within 0.3 eV of their top, the valence bands have maxima at a point near k = (0, 0, 0.23) (2 valleys). Here k is in the reciprocal axes of the conventional cell. Near the valence band's top the fit misses one of HSE06's own levels by 72 meV, so a valley there may be only the fit's, and the holes' masses and coefficients may be well off. Valleys with a barrier of under 15 meV between them count as one.", "If the real crystal has a gap, even HSE06 may leave it too narrow or closed, since the structure was relaxed without one, which can move the bonds that set it.", "The undoped crystal's own electrons and holes change the coefficient by 10 μV/K or more up to 10¹⁸ per cm³ at 300 K, up to 10¹⁹ at 600 K and up to 10²⁰ at 900 K, and the second set's often at heavier doping and lower temperature too. Those values, of which some even have their sign reversed, hang on the gap, and on giving electrons and holes the same relaxation time.", "A null Seebeck coefficient at one doping is where the Fermi level would lie over 0.5 eV beyond the gap, which wasn't calculated.", "The values without an axis are for grains of all orientations side by side. It can conduct under 5% as well along c as it does at best, so the coefficient there is of little use, and a few carriers of the other sign can set it.", "The remaining notes are on the crystal's structure and ground state.", "The ground state's bands, in r²SCAN+rVV10, touch or overlap only slightly, and that functional can close a real gap."]}, "run_times": {"this_property": ["r²SCAN single point, 3 runs (6 atoms): from 6 s (75 k-points) to 13 s (726 k-points) on 4 vCPUs (AMD EPYC), summing to 28 s.", "r²SCAN single point with band energies, 3 runs (6 atoms, 324 k-points): from 9 s (bands at 20 k-points) to 19 s (bands at 114 k-points) on 4 vCPUs (AMD EPYC), summing to 38 s.", "r²SCAN single point with band energies (6 atoms, 324 k-points, bands at 330 k-points): 10 s on 16 vCPUs (AMD EPYC).", "r²SCAN+SOC single point with band energies, 6 runs (6 atoms, 405 k-points): from 11 s (bands at 30 k-points) to 17 s (bands at 46 k-points) on 16 vCPUs (AMD EPYC), summing to 80 s.", "Gaussian-process model of a hybrid's correction to the bands, 5 runs: 1 to 2 s each on 4 vCPUs (AMD EPYC), summing to 7 s.", "HSE06+SOC single point with band energies, 4 runs (6 atoms, 32 k-points, light settings): from 77 s to 2.0 min (both of those: bands at 13 k-points) on 16 vCPUs (AMD EPYC), summing to 6.6 min.", "BoltzTraP2, band interpolation and Boltzmann transport (6 atoms, 6 bands, 141 irreducible k-points): 10 s on 4 vCPUs (AMD EPYC).", "BoltzTraP2, band interpolation and search for valleys (6 atoms, 6 bands, 141 irreducible k-points): 12 s on 4 vCPUs (AMD EPYC).", "Together these used 2.3 vCPU-hours."]}}